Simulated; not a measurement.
{"material": "Ti on CdS(10-10)", "family": "semiconductors under one contact", "design": {"semiconductor": "CdS", "face": "(10-10)", "contact": "Ti"}, "name": "Ti on CdS(10-10)", "semiconductor": "CdS", "semiconductor_face": "(10-10)", "contact": "Ti", "contact_structure": "hcp", "contact_space_group": "P6_3/mmc", "spin": "none, so any magnetic order is left out", "terminating_element": null, "segregated_element": null, "method": "Periodic cells of alternating semiconductor and contact, each with two interfaces and its own orientation of the contact, which takes the strain. The learned potential PET-MAD chose each cell's endings and arrangement. Our DFT code then relaxed all but the semiconductor's middle in r²SCAN (PAW, 480 eV). A barrier joins r²SCAN's Fermi level to the bulk's HSE06 band edges through the electrostatic potential in that middle, with spin–orbit coupling in the valence edge. It and the interface energy are means of the cell's two interfaces. The interface energy is against the bulk semiconductor and the strained contact, whose strain energy is the learned potential's, at the chemical potentials given, and against the pure element for any added atoms. A relaxation has settled once its forces are under 0.12 eV/Å and the next step promises under 0.03 eV, or once they are under 0.35 eV/Å and two steps have gained under 0.03 eV.", "check_against_measurements": {"summary": "The calculated electron barriers were compared with 84 published values, for cleanly laid metals and a few silicides on 16 semiconductors, and their difference between two semiconductors under one contact was 0.42 eV off (root mean square), or 0.38 eV without two partly finished cases. Diamond, SiC, GaN and ZnO were then set aside, as their barriers had been 0.6 to 1.2 eV off in separate checks of changing the contact, and on the other eleven it was 0.30 eV off, against 0.58 eV for predicting none, with barriers that were 0.16 eV too low on average, and nearly 0.4 eV on ZnS, ZnTe and CdTe. The difference between two contacts on one III–V crystal was worse than predicting none, and so was that between two nitrides or other such compounds on Si or Ge. On Ge, counting a later comparison, six of the seven contacts that were calculated under 0.35 eV measure 0.49 to 0.60. The ordered alloys, InAs, GaSb, AlSb, AlP, BP, BAs, BeTe, CdSe, the polar faces of CdS, compound contacts on any of these but Si and Ge, hole barriers, interface energies and the effect of changing the face are unchecked.", "properties": {"electron barrier": {"bar": "missed, with an error in a change of 0.42 eV, against a bar of 0.40 and 1.50 for predicting no change, once two partly finished cases are counted", "least_change_taken_as_resolved": "0.45 eV"}}, "failed": {"a barrier's change between two contacts on one III–V crystal": "an error in a change of 0.22 eV, against a bar of 0.40 and 0.17 for predicting no change", "a barrier's change between two nitrides or other such compounds on Si or Ge": "an error in a change of 0.36 eV, against a bar of 0.40 and 0.26 for predicting no change"}}, "notes": ["every interface is clean and at 0 K; the search lets the outer 3 to 4 Å of each crystal mix, which for a reactive metal can take up most or all of the contact, as that may be only 11 Å thick", "the search is short and can miss the lowest arrangement, and the barriers have no image lowering or band bending", "the k-mesh is shifted to leave out the zone's centre, so states at a band's very edge aren't sampled; a negative barrier means that the Fermi level lies in the band, and its size is rough", "VASP supplied the band edges' small steps from the k-mesh to the true extrema, and the spin–orbit shift"], "caution": "Some of these results are doubtful; see the notes after them.", "electron_barrier_eV": 0.08, "hole_barrier_eV": 2.08, "hse06_band_gap_eV": 2.16, "interface_energy_J_per_m2": -1.74, "values_are": "means over the cells", "cells_without_a_result": 0, "barrier_standard_error_eV": 0.61, "barrier_standard_error_is": "from the difference between a cell's two interfaces", "chemical_potentials_against_the_elements_eV": {"Cd": -0.81, "S": -0.81, "Ti": 0.0}, "cells": [{"contact_face": "(10-10)", "contact_strains_percent": [6.4, -2.5], "area_angstrom2": 84.8, "formula": "Cd38S48Ti66", "electron_barrier_eV": 0.08, "hole_barrier_eV": 2.08, "interface_energy_J_per_m2": -1.74, "rough_electron_barriers_at_the_semiconductors_upper_and_lower_faces_from_the_field_in_its_middle_eV": [0.69, -0.53], "depth_of_the_deepest_atom_whose_bonding_differs_from_the_bulks_angstrom": 4.0, "k_mesh": [4, 4, 1], "largest_force_eV_per_angstrom": 0.066, "relaxation_settled": true, "thickest_mixed_layer_angstrom": 2.6, "contact_atoms": 66, "contact_atoms_over_3.6_angstrom_from_the_semiconductors": 29, "structure_from_the_learned_potential": {"lattice_angstrom": [[4.17, 6.778, 0.0], [-8.341, 6.778, 0.0], [-0.401, 1.413, 38.63]], "species": ["Ti", "Ti", "Ti", "Ti", "Ti", "Ti", "Ti", "Ti", "Ti", "Ti", "Ti", "Ti", "S", "S", "S", "Ti", "S", "S", "Ti", "Ti", "Ti", "Ti", "S", "Ti", "S", "Cd", "S", "Cd", "Cd", "S", "Cd", "S", "Cd", "S", "Cd", "Cd", "S", "Cd", "S", "Cd", "S", "Cd", "S", "Cd", "S", "Cd", "S", "Cd", "S", "Cd", "S", "Cd", "S", "Cd", "S", "Cd", "S", "Cd", "S", "Cd", "S", "Cd", "S", "Cd", "S", "Cd", "S", "Cd", "S", "Cd", "S", "Cd", "S", "Cd", "S", "Cd", "S", "Cd", "S", "Cd", "S", "Cd", "S", "S", "Cd", "S", "S", "Cd", "Cd", "Cd", "Cd", "Cd", "Cd", "S", "Cd", "S", "S", "Ti", "S", "S", "Ti", "S", "Ti", "Ti", "Ti", "Ti", "S", "Ti", "S", "Ti", "Ti", "Ti", "S", "Ti", "Ti", "S", "Ti", "Ti", "Ti", "Ti", "Ti", "Ti", "Ti", "Ti", "Ti", "Ti", "Ti", "Ti", "Ti", "Ti", "Ti", "Ti", "Ti", "Ti", "Ti", "Ti", "Ti", "Ti", "Ti", "Ti", "Ti", "Ti", "Ti", "Ti", "Ti", "Ti", "Ti", "Ti", "Ti", "Ti", "Ti", "Ti"], "cartesian_positions_angstrom": [[-2.041, 5.171, -15.226], [0.675, 6.291, -15.117], [-3.62, 9.484, -15.026], [-5.127, 4.016, -14.919], [-6.43, 8.438, -14.857], [3.286, 7.319, -14.67], [1.082, 9.019, -14.396], [-5.624, 11.185, -14.298], [-4.224, 6.6, -14.326], [-7.003, 5.761, -14.25], [-0.238, 3.377, -14.222], [-1.66, 7.796, -13.745], [-0.532, 5.617, -13.173], [-0.615, 9.822, -12.74], [1.615, 3.055, -12.692], [-2.693, 4.513, -12.715], [-4.67, 12.453, -12.541], [-1.523, 2.161, -12.543], [-3.013, 10.466, -12.47], [-4.765, 8.474, -12.436], [1.521, 6.799, -12.367], [-7.72, 7.745, -12.246], [-3.166, 6.779, -12.006], [-5.191, 5.399, -11.929], [-6.13, 7.253, -10.483], [-3.23, 3.239, -10.156], [0.892, 7.408, -10.15], [-5.032, 10.093, -10.116], [-2.172, 10.702, -9.793], [2.122, 4.098, -8.001], [-6.292, 6.872, -7.877], [-2.059, 4.084, -7.916], [2.037, 6.673, -8.022], [-2.033, 11.124, -7.391], [-2.082, 6.502, -7.402], [-4.045, 3.294, -6.535], [0.029, 7.542, -6.618], [-4.242, 10.192, -6.568], [-4.179, 7.632, -6.682], [0.035, 3.334, -6.622], [-0.091, 0.782, -6.729], [0.0, 6.781, -4.214], [0.0, 4.226, -4.214], [-4.17, 6.781, -4.214], [-4.17, 4.226, -4.214], [0.0, 0.003, -4.214], [-4.17, 11.004, -4.214], [-2.085, 3.392, -3.01], [2.085, 7.615, -3.01], [-2.085, 10.169, -3.01], [-2.085, 7.615, -3.01], [2.085, 3.392, -3.01], [-6.256, 7.615, -3.01], [2.085, 6.781, -0.602], [2.085, 4.226, -0.602], [-2.085, 6.781, -0.602], [-2.085, 4.226, -0.602], [-6.256, 6.781, -0.602], [-2.085, 11.004, -0.602], [0.0, 3.392, 0.602], [0.0, 0.837, 0.602], [-4.17, 3.392, 0.602], [0.0, 7.615, 0.602], [-4.17, 10.169, 0.602], [-4.17, 7.615, 0.602], [0.0, 0.003, 3.01], [-4.17, 11.004, 3.01], [0.0, 6.781, 3.01], [0.0, 4.226, 3.01], [-4.17, 6.781, 3.01], [-4.17, 4.226, 3.01], [2.085, 3.392, 4.214], [-6.256, 7.615, 4.214], [-2.085, 3.392, 4.214], [2.085, 7.615, 4.214], [-2.085, 10.169, 4.214], [-2.085, 7.615, 4.214], [-6.28, 6.798, 6.613], [-2.1, 10.986, 6.655], [2.113, 6.79, 6.604], [2.056, 4.213, 6.615], [-2.084, 6.773, 6.599], [-2.053, 4.18, 6.656], [-4.186, 7.641, 7.787], [-4.205, 10.217, 7.858], [0.02, 7.578, 7.838], [-0.0, 0.876, 7.864], [0.011, 10.125, 7.904], [0.01, 3.431, 8.079], [-4.033, 5.638, 9.513], [-0.147, 5.744, 9.688], [-4.314, 12.731, 9.818], [2.094, 3.948, 10.22], [-2.257, 7.149, 10.79], [-0.467, 9.708, 10.785], [-6.01, 6.615, 11.026], [-0.829, 1.177, 11.696], [-6.956, 8.563, 11.982], [0.609, 6.295, 12.202], [-2.796, 10.176, 12.383], [-4.125, 8.071, 11.984], [-2.401, 4.13, 12.454], [1.336, 8.543, 12.786], [-5.127, 10.533, 12.937], [-1.712, 6.414, 13.06], [-6.437, 5.698, 13.273], [1.084, 3.208, 14.069], [-0.32, 1.071, 14.124], [-4.127, 6.535, 13.771], [1.29, 5.735, 14.43], [-4.133, 4.0, 14.204], [-2.926, 8.81, 14.444], [-0.519, 8.409, 14.466], [-5.744, 8.149, 14.528], [-1.228, 3.931, 14.502], [-4.497, 12.268, 14.512], [1.619, 8.416, 15.752], [-1.245, 6.593, 15.98], [-5.488, 10.509, 15.986], [-2.671, 11.578, 16.061], [-4.138, 6.07, 16.099], [0.123, 2.712, 16.423], [0.884, 5.427, 17.132], [-3.552, 8.795, 17.033], [-2.343, 4.12, 17.026], [3.432, 6.546, 16.746], [-6.275, 7.533, 17.088], [-0.859, 9.636, 16.67], [1.634, 3.157, 18.673], [-2.616, 6.538, 18.545], [-1.409, 1.904, 18.619], [-4.097, 11.158, 18.544], [-5.444, 5.32, 18.568], [0.118, 7.73, 18.552], [-0.653, 4.663, 19.322], [-4.753, 8.144, 19.445], [-3.441, 3.691, 19.46], [2.127, 5.936, 19.53], [-7.579, 7.154, 19.42], [-2.043, 9.366, 19.387], [0.114, 2.549, 21.271], [-4.077, 5.892, 21.207], [1.488, 8.256, 21.143], [-5.436, 10.482, 21.202], [-2.699, 11.64, 21.081], [-1.244, 7.026, 20.97], [-1.987, 4.17, 21.949], [-6.118, 7.674, 21.922], [-0.798, 9.841, 21.998], [0.768, 5.352, 21.959], [3.582, 6.554, 21.969], [-3.323, 8.751, 21.881]]}, "structure_relaxed_in_r2scan": {"lattice_angstrom": [[4.17, 6.778, 0.0], [-8.341, 6.778, 0.0], [-0.429, 1.413, 38.645]], "species": ["Ti", "Ti", "Ti", "Ti", "Ti", "Ti", "Ti", "Ti", "Ti", "Ti", "Ti", "Ti", "S", "S", "S", "Ti", "S", "S", "Ti", "Ti", "Ti", "Ti", "S", "Ti", "S", "Cd", "S", "Cd", "Cd", "S", "Cd", "S", "Cd", "S", "Cd", "Cd", "S", "Cd", "S", "Cd", "S", "Cd", "S", "Cd", "S", "Cd", "S", "Cd", "S", "Cd", "S", "Cd", "S", "Cd", "S", "Cd", "S", "Cd", "S", "Cd", "S", "Cd", "S", "Cd", "S", "Cd", "S", "Cd", "S", "Cd", "S", "Cd", "S", "Cd", "S", "Cd", "S", "Cd", "S", "Cd", "S", "Cd", "S", "S", "Cd", "S", "S", "Cd", "Cd", "Cd", "Cd", "Cd", "Cd", "S", "Cd", "S", "S", "Ti", "S", "S", "Ti", "S", "Ti", "Ti", "Ti", "Ti", "S", "Ti", "S", "Ti", "Ti", "Ti", "S", "Ti", "Ti", "S", "Ti", "Ti", "Ti", "Ti", "Ti", "Ti", "Ti", "Ti", "Ti", "Ti", "Ti", "Ti", "Ti", "Ti", "Ti", "Ti", "Ti", "Ti", "Ti", "Ti", "Ti", "Ti", "Ti", "Ti", "Ti", "Ti", "Ti", "Ti", "Ti", "Ti", "Ti", "Ti", "Ti", "Ti", "Ti", "Ti"], "cartesian_positions_angstrom": [[-2.084, 5.179, -15.245], [0.701, 6.278, -15.124], [-3.609, 9.516, -15.035], [-5.1, 3.976, -14.962], [-6.387, 8.448, -14.917], [3.346, 7.322, -14.731], [1.099, 8.937, -14.417], [-5.602, 11.213, -14.316], [-4.276, 6.582, -14.35], [-6.997, 5.767, -14.262], [-0.224, 3.334, -14.244], [-1.65, 7.768, -13.758], [-0.512, 5.578, -13.211], [-0.612, 9.838, -12.792], [1.646, 3.04, -12.723], [-2.678, 4.482, -12.756], [-4.64, 12.443, -12.516], [-1.531, 2.151, -12.546], [-3.003, 10.493, -12.493], [-4.735, 8.491, -12.466], [1.533, 6.78, -12.394], [-7.705, 7.752, -12.27], [-3.17, 6.763, -12.05], [-5.149, 5.375, -11.896], [-6.122, 7.252, -10.481], [-3.371, 3.306, -10.147], [0.833, 7.404, -10.167], [-4.966, 10.128, -10.136], [-2.113, 10.688, -9.797], [2.113, 4.108, -8.004], [-6.306, 6.861, -7.883], [-2.05, 4.124, -7.909], [2.007, 6.69, -8.063], [-2.069, 11.123, -7.367], [-2.07, 6.539, -7.416], [-4.05, 3.34, -6.561], [0.028, 7.576, -6.604], [-4.271, 10.194, -6.569], [-4.188, 7.636, -6.681], [0.028, 3.334, -6.638], [-0.113, 0.781, -6.729], [0.0, 6.781, -4.214], [0.0, 4.226, -4.214], [-4.17, 6.781, -4.214], [-4.17, 4.226, -4.214], [0.0, 0.003, -4.214], [-4.17, 11.004, -4.214], [-2.085, 3.392, -3.01], [2.085, 7.615, -3.01], [-2.085, 10.169, -3.01], [-2.085, 7.615, -3.01], [2.085, 3.392, -3.01], [-6.256, 7.615, -3.01], [2.085, 6.781, -0.602], [2.085, 4.226, -0.602], [-2.085, 6.781, -0.602], [-2.085, 4.226, -0.602], [-6.256, 6.781, -0.602], [-2.085, 11.004, -0.602], [0.0, 3.392, 0.602], [0.0, 0.837, 0.602], [-4.17, 3.392, 0.602], [0.0, 7.615, 0.602], [-4.17, 10.169, 0.602], [-4.17, 7.615, 0.602], [0.0, 0.003, 3.01], [-4.17, 11.004, 3.01], [0.0, 6.781, 3.01], [0.0, 4.226, 3.01], [-4.17, 6.781, 3.01], [-4.17, 4.226, 3.01], [2.085, 3.392, 4.214], [-6.256, 7.615, 4.214], [-2.085, 3.392, 4.214], [2.085, 7.615, 4.214], [-2.085, 10.169, 4.214], [-2.085, 7.615, 4.214], [-6.246, 6.811, 6.622], [-2.089, 11.008, 6.638], [2.108, 6.798, 6.614], [2.067, 4.24, 6.567], [-2.07, 6.802, 6.626], [-2.063, 4.212, 6.648], [-4.173, 7.693, 7.787], [-4.2, 10.322, 7.918], [0.037, 7.596, 7.864], [0.014, 0.904, 7.811], [0.012, 10.162, 7.948], [0.039, 3.468, 8.048], [-4.018, 5.7, 9.516], [-0.116, 5.712, 9.714], [-4.328, 12.756, 9.748], [2.213, 3.866, 10.272], [-2.227, 7.183, 10.781], [-0.506, 9.771, 10.842], [-6.06, 6.659, 11.003], [-0.836, 1.028, 11.656], [-7.015, 8.6, 12.049], [0.628, 6.248, 12.222], [-2.895, 10.131, 12.366], [-4.106, 8.049, 11.96], [-2.311, 4.111, 12.45], [1.356, 8.5, 12.778], [-5.189, 10.493, 13.007], [-1.721, 6.431, 13.084], [-6.446, 5.632, 13.225], [1.08, 3.185, 14.115], [-0.301, 1.052, 14.16], [-4.176, 6.454, 13.711], [1.224, 5.754, 14.501], [-4.057, 3.969, 14.19], [-2.904, 8.744, 14.454], [-0.47, 8.376, 14.492], [-5.732, 8.123, 14.56], [-1.187, 3.957, 14.528], [-4.485, 12.244, 14.526], [1.63, 8.428, 15.83], [-1.29, 6.61, 15.989], [-5.492, 10.519, 16.041], [-2.627, 11.685, 16.102], [-4.113, 6.097, 16.07], [0.093, 2.72, 16.477], [0.86, 5.422, 17.146], [-3.532, 8.783, 17.038], [-2.356, 4.126, 17.033], [3.422, 6.52, 16.777], [-6.262, 7.546, 17.124], [-0.883, 9.609, 16.671], [1.6, 3.166, 18.72], [-2.652, 6.507, 18.564], [-1.414, 1.865, 18.65], [-4.09, 11.121, 18.585], [-5.447, 5.286, 18.587], [0.099, 7.719, 18.613], [-0.677, 4.642, 19.357], [-4.778, 8.134, 19.458], [-3.45, 3.678, 19.493], [2.134, 5.926, 19.542], [-7.576, 7.13, 19.441], [-2.066, 9.322, 19.417], [0.105, 2.582, 21.259], [-4.093, 5.877, 21.171], [1.465, 8.256, 21.145], [-5.445, 10.487, 21.193], [-2.707, 11.636, 21.078], [-1.286, 6.995, 20.986], [-2.004, 4.183, 21.978], [-6.146, 7.654, 21.914], [-0.815, 9.782, 21.987], [0.765, 5.338, 21.956], [3.568, 6.569, 21.956], [-3.366, 8.757, 21.894]]}}], "notes_on_the_results": {"notes": ["in cell 1 the two interfaces together are rich in the semiconductor's anions, as the search could choose among a face's endings and add atoms; a real contact with fewer to draw on could have another barrier", "the chemical potentials given are in the middle of the range that the two crystals allow; the search could add or remove atoms at those, as if from a reservoir, and the interface energy includes what that gained; had the two crystals been their only source, with pure elements left over, the same cells would give about −1.0 J/m², or less if those elements reacted in turn", "at electron barriers under 0.18 eV the Fermi level is inside r²SCAN's own conduction band, whose electrons may hold the barrier up", "in its cell the two crystals have mixed, so the interface isn't abrupt: the barrier there is that of the mixed layer found, and not of the contact's own crystal and face, and the interface energy includes the heat of that reaction, as far as this thin cell and short search let it go", "the calculated gap is 0.2 to 0.4 eV narrower than the measured one"]}, "run_times": ["structure search with the learned potential PET-MAD, 3 runs (152 to 207 atoms): 738 to 935 s each on 16 vCPUs (AMD EPYC).", "r²SCAN relaxation in our DFT code (152 atoms): 328 s on 16 vCPUs (AMD EPYC).", "r²SCAN single point in our DFT code (152 atoms): 777 s on 60 vCPUs (AMD EPYC)."]}